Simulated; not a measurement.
{"formula": "RhSn2", "space_group": "Cmce", "property": "surface energy and work function", "of": {"face": "(0 0 1)", "terminations": ["2 Sn, with Sn at 0.55 Å beneath it as cut", "Sn, with 2 Rh at 1.03 Å beneath it as cut"]}, "method": {"name": "r²SCAN on a slab", "program": "dft", "known_error": "In our r²SCAN tests, work functions were 0.2 eV too low on average and up to 0.7 (37 faces of 16 crystals), and five elements' mean surface energies within 21% of measurement; compounds' are untested."}, "notes": ["The surface stress is rough: in our test on one face of a metal, it went from 0.8 to 1.9 N/m with the mesh and the thickness.", "The cut breaks 20.6 Rh–Sn (2.75 to 2.78 Å) and 20.6 Sn–Sn (3.16 to 3.35 Å) bonds per nm², for the two new faces together.", "The slab's two sides differ, so its energy and stress are their means, and any pair of numbers is in the order of the terminations.", "The slab is bare and stoichiometric. A learned potential (PET-OMat) chose its cut and starting positions, from which r²SCAN relaxed it, with its middle held. A reconstruction may have been missed, and no other thickness was tried.", "The values leave out spin–orbit coupling."], "values": {"mean_surface_energy_J_per_m2": 1.2, "work_function_eV": [4.46, 4.29], "mean_tensile_surface_stress_averaged_over_directions_N_per_m": 0.1, "outer_atoms_move_out_from_slab_middle_A": [{"Sn": -0.12}, {"Sn": -0.12}]}, "structure": {"cell": {"a": 12.292, "b": 6.325, "c": 6.328}, "sites": [["Rh", "8d", 0.118, 0, 0], ["Sn", "8e", 0.25, 0.247, 0.25], ["Sn", "8f", 0, 0.1636, 0.6634]], "relaxed_in": "r²SCAN", "starting_structure": "a calculated one from the Materials Project", "slab": {"atoms": 24, "thickness_A": 12.7, "surface_cell": {"a": 6.32, "b": 6.91, "gamma": 62.8}}}, "ground_state": {"method": "r²SCAN", "program": "dft", "energy_above_hull_meV_per_atom": 0, "magnetic_order": "none"}, "notes_on_the_results": {"notes": ["Another cut of this face gives 1.19 J/m²."]}, "run_times": {"this_property": ["The learned potential PET-OMat, first guess at the structure, which DFT may not use (12 atoms): 11 s on 4 vCPUs (AMD EPYC).", "The learned potential PET-OMat, screening and relaxations of candidate slabs, 4 runs (at most 112 atoms): from 35 s (1 face) to 3.0 min (14 faces) on 16 vCPUs (Intel Xeon), summing to 5.5 min.", "r²SCAN relaxation in a fixed cell, 4 runs (cell with vacuum): from 2.7 min (24 atoms, 36 k-points, 6 steps) to 18 min (48 atoms, 18 k-points, 8 steps) on 16 vCPUs, summing to 33 min.", "r²SCAN single point, 8 runs: from 14 s (12 atoms, 891 k-points) to 5.4 min (48 atoms, 45 k-points, cell with vacuum) on 16 vCPUs, summing to 15 min.", "Together these used 14 vCPU-hours.", "These runs were for 4 cuts of its faces together."]}}